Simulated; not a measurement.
{"formula": "Y3Ag2Al9", "space_group": "Immm", "property": "orbital make-up of the electronic states", "method": {"name": "r²SCAN, with Löwdin's projections of the states", "program": "our DFT code", "known_error": "In our tests on 61 crystals, our DFT code and VASP agreed within 0.05 eV on a centre and 1 point on a share nine times in ten, but another choice of orbitals often changes a share by 10 to 60% of itself, and typically moves a centre by 0.1 eV, or by 0.3 for an early metal's d and 0.7 for a metal's p."}, "notes": ["Our DFT code projects the states on free atoms' orbitals, made orthogonal by Löwdin's method, and our own script averages over energy, so counts and shares are approximate.", "A shell's centre is the mean energy of the middle 80% of its filled states, over all its element's atoms, and its marks are the means around their 10% and 90% points. Its count includes its share of the bonds, so a formally empty shell has one too.", "Energies are from the Fermi level, and states are counted down to −12 eV, or −17 for Y 4d and Al 3p. A shell may have gaps between its marks, so its centre is a mean and needn't be a level. Weight in a distant band can pull a mark far out, and the centre too.", "Densities of states are of both spins, and are converged to about 5%, except beside narrow peaks and in dips. Those at the Fermi level are averaged over about 0.1 eV, so beside a steep edge they take in its tail.", "The rest of the states lies in shells that aren't named, such as most elements' outer s, or in no orbital, as between the atoms. Most metals' empty p shells aren't projected on, so their neighbours' counts and shares take in part of that weight.", "The d shell of Y is wide enough to take in part of the neighbours' states, so its weight in the filled states and at the Fermi level can be too high."], "structure": {"cell": {"a": 4.311, "b": 10.063, "c": 12.439}, "sites": [["Y", "2a", 0, 0, 0], ["Y", "4i", 0, 0, 0.3094], ["Ag", "4h", 0, 0.2099, 0.5], ["Al", "2d", 0.5, 0, 0.5], ["Al", "8l", 0, 0.2788, 0.1335], ["Al", "8l", 0, 0.3717, 0.3386]], "relaxed_in": "r²SCAN", "starting_structure": "a calculated one from the Alexandria database"}, "values": {"filled_shells": {"Y 4d": {"electrons_per_atom": 2.3, "centre_eV": -2.26, "lower_mark_eV": -6.3, "upper_mark_eV": -0.4}, "Ag 4d": {"electrons_per_atom": 9.7, "centre_eV": -6.18, "lower_mark_eV": -7.0, "upper_mark_eV": -4.9}, "Al 3p": {"electrons_per_atom": 2.3, "centre_eV": -3.41, "lower_mark_eV": -7.3, "upper_mark_eV": -1.0}}, "states_at_the_fermi_level_per_eV_per_atom": 0.28, "mean_states_per_eV_per_atom_in_ranges_from_the_fermi_level": {"−1.5 to 0 eV": 0.35, "−0.3 to 0 eV": 0.26, "0 to 0.3 eV": 0.34, "0 to 1.5 eV": 0.37}, "shares_at_the_fermi_level_percent": {"Y 4d": 46, "Al 3p": 36, "Ag 4d": 3, "the rest": 15}, "states_at_the_fermi_level_per_eV_per_atom_of_its_element": {"Y 4d": 0.6, "Ag 4d": 0.059, "Al 3p": 0.16}}, "ground_state": {"method": "r²SCAN", "program": "our DFT code", "energy_above_hull_meV_per_atom": 14, "magnetic_order": "none"}, "notes_on_the_results": {"notes": ["Within 1.5 eV of the Fermi level the density of states, per eV and atom and averaged over about 0.1 eV, is highest (0.48) at +1.15 eV. Within 1.5 eV of the Fermi level it is lowest (0.26) at −0.10 eV."]}, "run_times": {"this_property": ["Our DFT code, r²SCAN single point with density of states (14 atoms, 9×9×9 k-mesh, 17×17×17 k-mesh for the density of states): 65 s on 16 vCPUs (AMD EPYC)."]}}